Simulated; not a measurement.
{"formula": "Li2LaGdF8", "space_group": "I-4", "property": "magnetic ground state among collinear orders", "method": {"name": "r²SCAN", "program": "dft", "known_error": "On compounds whose moments are Gd's in our tests, it told rightly whether a magnet has a net moment or is an antiferromagnet in 74 of 88, and gave a net moment to 14 of the 68 antiferromagnets. Its competing phases and elements may have used any of our builds. Put on one zero, their energies agreed within 0.13 meV per atom in nine of ten, but about one magnetic run in fifty ended in another state."}, "notes": ["The moments are spins alone, and a site's is that within a sphere whose radius is about 0.4 of its atom's shortest bond.", "The gap of a halide in r²SCAN is typically 25 to 35% too narrow, by our tests."], "caution": "Some of these results are doubtful; see the notes after them.", "structure": {"cell": {"a": 5.263, "c": 11.291}, "sites": [["Li", "2a", 0, 0, 0], ["Li", "2c", 0, 0.5, 0.25], ["La", "2b", 0, 0, 0.5], ["Gd", "2d", 0, 0.5, 0.75], ["F", "8g", 0.1469, 0.2758, 0.9166], ["F", "8g", 0.1635, 0.7764, 0.3258]], "relaxed_in": "r²SCAN", "starting_structure": "a calculated one from the Alexandria database"}, "values": {"magnetic_order": "ferromagnetic", "kind_of_order_is_decided_in_this_method": false, "net_moment_μB_per_formula_unit": 7.0, "magnetisation_T": 0.52, "site_moments_μB": {"Gd": 6.87}}, "ground_state": {"method": "r²SCAN", "program": "dft", "energy_above_hull_meV_per_atom": 25}, "notes_on_the_results": {"notes": ["The lowest orders that were compared lie within 1 meV per magnetic atom of each other, so in this method the crystal would order only below about 10 K, if at all, unless other pairs of spins couple more strongly.", "The magnetic order is undecided, since the lowest states are too close to rank with confidence. One of them has opposed spins and no net moment, and the values are for another.", "This is the lowest state found from four collinear starts. With the full k-points, and relaxed only where that promised a gain, the best other state, in which the share of Gd–Gd pairs that are opposed is all at 5.26 Å and half at 6.76 Å, lies within 0.1 meV per Gd of it."]}}